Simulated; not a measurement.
{"formula": "AgGaGeS4", "space_group": "I-4", "property": "point defect", "of": {"defect": "Ga on Ag's site"}, "method": {"name": "r²SCAN supercell at one k-point, searched from several starting structures in PBEsol, corrected for its size, and set against HSE06's band edges", "program": "VASP 6.6.1, with our DFT code for the band edges and the permittivity, and pydefect 0.10.1 for the correction"}, "notes": ["Charges from +2 to 0 were calculated, in a supercell of 56 atoms whose images lie 11.5 Å apart. There, at one mean-value k-point, away from Γ, VASP relaxed eleven defect structures with PBEsol, and then, with r²SCAN, the best at each charge that the defect held. A relaxation stops, often at its first step in the second functional, once it is predicted to gain under 4 meV more in the first or 8 meV in the second, and that gain is counted. One that runs out of steps may have up to 50 meV left. The size correction (after Kumagai and Oba) uses a static permittivity of 8.4 to 8.8 by axis.", "The remaining notes are on the crystal's structure and ground state.", "r²SCAN puts Cu's and Ag's filled d levels too high, so such a compound's gap is typically 0.6 to 1.1 eV too narrow, and can close."], "caution": "Some of these results are doubtful; see the notes after them.", "values": {"host_band_gap_eV": 3.07, "stable_charges": [2, 1, 0], "further_charges_may_be_stable": true, "transition_levels": [{"charges": "+2/+1", "above_valence_band_eV": 1.7, "below_conduction_band_eV": 1.37}, {"charges": "+1/0", "above_valence_band_eV": 1.8, "below_conduction_band_eV": 1.27}], "formation_energy_with_fermi_level_at_valence_band_top_eV": {"+2": -1.45, "+1": 0.25, "0": 2.05}, "formation_energy_with_fermi_level_in_mid_gap_eV": 1.62, "growth_for_these_energies": {"favours_the_defect": "most", "chemical_potentials_from_elements_at_0_K_eV": {"Ga": -1.13, "Ag": -0.2}, "in_equilibrium_with": ["elemental Ge", "solid GeS₂ from the Materials Project", "solid Ga₂S₃ from the Materials Project"]}, "opposite_growth": {"chemical_potentials_from_elements_at_0_K_eV": {"Ga": -2.25, "Ag": -0.28}, "in_equilibrium_with": ["elemental S", "solid Ag₂GeS₃ from the Materials Project"], "adds_to_formation_energy_eV": 1.05}, "unpaired_electrons": {"+2": 0, "+1": 1, "0": 0}, "capture_of_a_carrier": {"charge_before": 1, "captures": "hole", "zero_phonon_line_eV": 1.7, "relaxation_energy_eV": 0.75, "mean_phonon_energy_meV": 29, "huang_rhys_factor": 25.9, "classical_barrier_to_nonradiative_capture_eV": 0.3, "emission_peak_if_radiative_eV": 0.95, "emission_width_at_300_K_eV": 0.49}}, "structure": {"cell": {"a": 5.737, "c": 9.675}, "sites": [["Ag", "2a", 0, 0, 0], ["Ga", "2b", 0, 0, 0.5], ["Ge", "2c", 0, 0.5, 0.25], ["S", "8g", 0.2187, 0.2435, 0.3646]], "relaxed_in": "r²SCAN", "starting_structure": "a calculated one from the Alexandria database"}, "ground_state": {"method": "r²SCAN", "program": "our DFT code", "energy_above_hull_meV_per_atom": 0, "magnetic_order": "none"}, "notes_on_the_results": {"notes": ["Aligned by the mean electrostatic potential, HSE06's valence-band top lies 0.52 eV below r²SCAN's, and its conduction-band bottom 0.22 eV above r²SCAN's, whose gap is 2.33 eV with the supercell's settings. Unless it is said below, a deep level stays put while those edges move, so its depth changes by that edge's shift.", "At a charge of +2, it has 4 S at 2.35 Å, where Ag had 4 S at 2.55 Å. At a charge of +1, with one unpaired electron and 39% of the atoms' spin on one Ga, it has 4 S at 2.55 Å, where Ag had 4 S at 2.55 Å. At a charge of 0, it has 4 S at 2.65 to 2.82 Å, where Ag had 4 S at 2.55 Å, and lies 0.6 Å off the site.", "At a charge of +1 the defect can capture a hole from the valence-band top, which frees 1.70 eV. The atoms then move, by 3.8 amu^½ Å in mass-weighted distance, and give 0.75 eV to phonons, so the emission peaks at 0.95 eV. Of that relaxation, 0.06 eV is the correction for the cell's size, mostly for the ions' polarisation beyond it. The motion and its forces are only those within the cell. By the forces that set off that motion, the phonons' mean energy is 29 meV, and so the Huang–Rhys factor is 26. That makes the band 0.35 eV wide at half its height in the cold, and 0.49 eV at 300 K. The two states' parabolas cross 0.30 eV up, which is the classical barrier to capture without light. Any error in HSE06's gap passes into these energies. Stiff modes rule the phonons' mean energy, so the Huang–Rhys factor is a lower bound. In our tests in GaN, this method's emission peaks were 0.15 to 0.9 eV too low.", "No run was made at a negative charge, since the search stops where PBEsol shows no level of the defect's own for more electrons, so such a state isn't ruled out.", "With the Fermi level less than 0.72 eV above the valence-band top its energy is below zero, so it would form until it had pushed the Fermi level back.", "The charge +1 is stable by only 0.05 eV, which is within this method's error, so it may not be stable at all. Only the nearest neighbours are listed, so longer bonds may be left out. HSE06 often makes so wide a gap too narrow, by a few tenths of an eV or, in the widest, by over 2 eV, so levels may lie further from one edge or both than is given, and one just inside the true gap may be missed. The edges' error also passes into the formation energies of charged states, and of those with a shallow or localised carrier.", "The remaining notes are on the crystal's structure and ground state.", "Learned potentials relaxed some other structures of this formula and put them higher, and DFT didn't calculate them, so one may still be lower."], "on_the_method": {"known_error": "This sort of defect wasn't checked systematically, but donors' levels deeper than 0.1 eV were 0.4 eV from measured ones on average, and anion vacancies' 0.6 eV; formation energies were 0.5 eV off for Schottky and Frenkel pairs, nearly all in halides, and a like calculation of neutral oxygen vacancies was 0.8 eV off."}}, "run_times": {"this_property": ["Our DFT code, r²SCAN single point (7 atoms, 4×4×4 k-mesh): 5 s on 4 vCPUs (AMD EPYC).", "Our DFT code, HSE06 single point with band energies (7 atoms, 4×4×4 k-mesh, bands at 3 k-points): 47 s on 16 vCPUs (AMD EPYC).", "Our DFT code, r²SCAN single point with band energies (7 atoms, 5×5×5 k-mesh, bands at 4 k-points): 8 s on 4 vCPUs (AMD EPYC).", "Our DFT code, r²SCAN DFPT Γ-point phonons, permittivity and Born charges with their ground state (7 atoms, 5×5×5 k-mesh, further k-points of its own for the field's response): 24 s on 16 vCPUs (AMD EPYC).", "pydefect, finite-size charge corrections, 10 runs: 2 to 3 s each on 4 vCPUs (Intel Xeon), summing to 26 s.", "Its runs, timed or not, include those on the perfect crystal, and any on an element, but not those behind its hull of competing phases."]}}